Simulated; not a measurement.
{"formula": "Cu2Sn3", "space_group": "P6_3/mmc", "property": "Mössbauer parameters", "of": {"nucleus": "119Sn"}, "method": {"name": "r²SCAN", "program": "dft", "known_error": "In our tests its isomer shifts missed 27 measured ones by 0.12 mm/s on average, and its splittings were typically a quarter off, and too large for tin(II)."}, "notes": ["The parameters are for atoms at rest. Velocities are for the γ ray of 23.87 keV. The splitting has the sign of eQVzz, for the excited level's tabulated quadrupole moment Q of −132 mb (Stone, IAEA, INDC(NDS)-0833, 2021). A site's number counts its element's sites in the structure's order.", "The isomer shift is against CaSnO₃ or SnO₂, from the density at the nucleus by a straight line that is fitted to the measured shifts of 27 sites. How well it ranks similar crystals hasn't been tested.", "Spin–orbit coupling is left out, which can move the gradients at and beside Sn. In our tests it moved some heavy elements' by next to nothing, and Bi's in Bi₂Se₃ by over half.", "The remaining notes are on the crystal's structure and ground state.", "r²SCAN puts grey tin, the reference for Sn, about 0.1 eV per atom too far below white tin, the metal (against the real difference in Mehl et al., arXiv:2010.07168). So a metal's formation energy can be about 0.1 eV too high for each Sn atom, as our fit to measured intermetallics also finds, with a wide scatter. That changes its energy above the hull only where elemental Sn is a competing phase."], "values": {"sites": {"Sn1": {"isomer_shift_mm_per_s": 2.37, "quadrupole_splitting_mm_per_s": -0.68, "Vzz_1e21_V_per_m2": 8.22, "asymmetry": 0, "Vzz_axis": "along c"}, "Sn2": {"isomer_shift_mm_per_s": 2.28, "quadrupole_splitting_mm_per_s": -0.34, "Vzz_1e21_V_per_m2": 4.14, "asymmetry": 0, "Vzz_axis": "along c (towards a neighbouring Cu)"}}, "mean_isomer_shift_mm_per_s": 2.31}, "structure": {"cell": {"a": 4.34, "c": 12.655}, "sites": [["Cu", "4f", "1/3", "2/3", 0.1506], ["Sn", "2b", 0, 0, 0.25], ["Sn", "4f", "1/3", "2/3", 0.5709]], "relaxed_in": "r²SCAN", "starting_structure": "a calculated one from the Alexandria database"}, "ground_state": {"method": "r²SCAN", "program": "dft", "energy_above_hull_meV_per_atom": 72, "magnetic_order": "none"}, "notes_on_the_results": {"notes": ["By Löwdin's projections, Sn1's valence shell holds 1.64 s and 2.72 p electrons, of which the p orbital along the axis of Vzz holds 0.81 electrons, and the two across it 0.95 each on average; Sn2's valence shell holds 1.57 s and 2.68 p electrons, of which the p orbital along the axis of Vzz holds 0.87 electrons, and the two across it 0.91 each on average. These counts move charge from anions to cations, so they compare only between sites with like neighbours, and to about 0.03 electron. In our tests an imbalance of under 0.2 electron followed the gradient poorly. In a few test crystals an s electron was worth about +3.6 mm/s of shift, and a p electron −0.4."]}, "run_times": {"this_property": ["r²SCAN single point with electric field gradients (10 atoms, 2,527 k-points): 8 s on 16 vCPUs (AMD EPYC).", "r²SCAN single point with electric field gradients (10 atoms, 1,125 k-points): 39 s on 4 vCPUs (Intel Xeon).", "r²SCAN single point (10 atoms, 576 k-points): 41 s on 4 vCPUs (Intel Xeon).", "Together these used 7.5 vCPU-minutes."]}}